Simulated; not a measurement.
{"step": "AlHI* → AlI* + H*", "face": "Mo(110)", "about": "Part of a network of reactions for the thermal atomic layer deposition of Mo on itself. The slab was cut from the crystal at rev-vdW-DF2's lattice (a = 3.149 Å), and is 6.7 Å thick, with its lowest 50% of atoms held. In rev-vdW-DF2's tests of this slab with Cl, CO and an adatom, a finer k-mesh than the energies' moved an energy of adsorption by up to 0.03 eV (1.5%), a wider cell (where the site was the same) by 0.02 eV (0.8%), and more held layers by 0.02 eV (0.9%), where the percentages are of those energies' mean size. ", "method": "Plane-wave PAW DFT in our DFT code. rev-vdW-DF2 made the structures and vibrations, from starts that learned potentials proposed, and r²SCAN+rVV10, optB88-vdW and RPBE are single points on those structures. optB88-vdW is close kin to rev-vdW-DF2, so their agreement shows little, and RPBE has no dispersion, so it binds large fragments too weakly. A star marks what is adsorbed. Each fragment is alone in its cell on a clean face, where a film that grows is crowded and rough. Energies are electronic, with no zero-point energy unless they say so. The slab is Mo64, with its lowest 32 atoms held, in a cell of 1.12 nm² by 25 Å, with a dipole correction. Its k-mesh is 2×2 shifted for structures and 3×3 for energies, which are extrapolated from a Gaussian smearing of 0.2 eV. Each energy had a search for lower electronic states. rev-vdW-DF2's also tested for a magnet, and the other methods have spin only where it found one. Wavenumbers are with the slab held still, so by the reduced mass the stretch of a bond to one of its atoms is too low, by up to about half where that atom is much the lighter. Reactants and products are each at their lowest found, and apart, from runs that aren't among those timed here. Atoms count as bonded within 1.22 times the sum of their covalent radii plus 0.1 Å, and hollows of different stacking aren't told apart.", "search": "The learned potential PET-MAD began 18 scans and 40 guesses with the bonds half made, and refined the lowest, which it also tried at 24 other places. Another learned potential climbed from 32 copies of the lowest tops. A second search began from a low pose of AlHI* that DFT had relaxed, and DFT also tried pulling that apart. DFT tried 2 of the lowest paths, and a lower one may exist. Moves between sites and conformers are taken to be faster than the step. One calculator jumped between all these structures, which is the likely cause of any warning on its trajectory's energy.", "known_errors": ["Against 15 barriers of small molecules on Ru, Rh, Ir and NiAl, derived from measurements (three are those of functionals that match molecular beams, one of them RPBE), the mean absolute error was 0.41 eV (46% of the mean size) in rev-vdW-DF2, 0.50 (55%) in r²SCAN+rVV10, 0.35 (39%) in optB88-vdW and 0.16 (18%) in RPBE. On average rev-vdW-DF2 put the 7 from the gas 0.56 eV (77%) too low, the 5 splittings on the surface 0.29 eV (31%) too low and the 3 recombinations 0.28 eV (22%) too high. In rev-vdW-DF2, 29 differences between them of over 0.2 eV (0.87 on average) were 58% off, and 86% had the right sign. So rev-vdW-DF2 missed our pass mark (0.2 eV and 25%, with differences under 50% off and 85% right in sign). RPBE met it. Trends between faces are barely tested. No measured case had a halogen, a precursor or a large ligand, or was on Mo or a silicide.", "In all 26 whole reactions that were checked against tabulated enthalpies (of metal halides, carbonyls and RuO₄), all four methods put the way from the gaseous precursor to the film too far uphill, by a mean 1.6 to 1.9 eV a molecule (47% to 57% of the mean size). Their spread doesn't show this error, and how it's shared among the steps is unknown.", "A random 162 steps were searched again on PET-MAD alone, about three times as hard and from another seed. In rev-vdW-DF2 its top was over 0.1 eV lower (about 14% of a typical barrier) in 24, and that much higher in 11. Only 10 of the lower ones were converged saddles that lead to the products, and those were at most 0.5 eV lower.", "As a test of the program alone, VASP made r²SCAN+rVV10 single points on the same structures for 1099 steps of smaller fragments without spin. Its barriers differed from our DFT code's by a mean 0.004 eV (0.6% of their mean size), and by at most 0.03."], "outcome": "The top is a saddle that was converged on DFT's forces, with a negative curvature along its mode. DFT relaxations from its two sides gave the structures before and after it. Those could stop at 0.05 eV/Å, so either may be a shelf and no true minimum.", "top_above_the_reactants_eV": {"rev-vdW-DF2": 0.01, "r²SCAN+rVV10": 0.0, "optB88-vdW": 0.02, "RPBE": 0.01, "range": "0.02 eV, of values near zero (0.02 eV without RPBE)"}, "rates": {"about": "By transition-state theory, at kT/h over the highest in free energy of the top and the two sides, with no tunnelling, diffusion or count of equivalent paths. Where two fragments meet, a constant is per site, and is to be multiplied by both coverages. The adsorbate's atoms vibrate harmonically on a rigid slab, with imaginary modes and those under 50 cm⁻¹ raised to that, which understates the entropy of what is loosely bound.", "°C": [200, 300, 400], "forward": {"rev-vdW-DF2_zero_point_change_to_the_top_eV": -0.03, "rev-vdW-DF2_prefactor_over_the_top_at_300_°C_per_s": "4.9e+12", "log10_rate_constant_per_s": {"rev-vdW-DF2": [12.9, 12.9, 12.9], "r²SCAN+rVV10": [12.9, 12.9, 12.9], "optB88-vdW": [12.7, 12.8, 12.8], "RPBE": [12.9, 12.9, 12.9], "range": [0.2, 0.1, 0.1], "range_without_RPBE": [0.2, 0.1, 0.1]}}, "backward": {"rev-vdW-DF2_zero_point_change_to_the_top_eV": -0.04, "rev-vdW-DF2_prefactor_over_the_top_at_300_°C_per_s": "8.1e+12", "log10_rate_constant_per_s": {"rev-vdW-DF2": [10.5, 11.0, 11.3], "r²SCAN+rVV10": [10.2, 10.7, 11.1], "optB88-vdW": [10.6, 11.1, 11.4], "RPBE": [10.6, 11.0, 11.4], "range": [0.4, 0.4, 0.3], "range_without_RPBE": [0.4, 0.4, 0.3]}}}, "in_rev-vdW-DF2": {"apart": {"AlHI*": "Al to 3 Mo; H to 1 Mo; I to 3 Mo", "AlI*": "Al to 3 Mo; I to 3 Mo", "H*": "H to 3 Mo"}, "along_the_path": {"before": {"eV_against_the_top_on_the_structures_mesh": 0.0, "parting_Al1–H2_Å": 1.82, "bonded": "Al to 3 Mo; H to 1 Mo; I to 3 Mo"}, "top": {"eV_against_the_top_on_the_structures_mesh": 0.0, "parting_Al1–H2_Å": 1.91, "bonded": "Al to 3 Mo; H to 1 Mo; I to 3 Mo"}, "after": {"eV_against_the_top_on_the_structures_mesh": -0.16, "parting_Al1–H2_Å": 2.85, "bonded": "Al to 3 Mo; H to 3 Mo; I to 3 Mo"}}, "at_the_top": {"bonds_to_the_slab_Å": {"Al1–Mo(s)": [2.59, 2.67, 2.85], "H2–Mo(s)": [1.85], "I3–Mo(s)": [2.89, 2.9, 2.94]}, "own_bonds_Å": {"Al1–H2": 1.91, "Al1–I3": 3.01}, "bader_charge_e": -0.31, "bader_charges_e": {"Al1": 0.72, "H2": -0.57, "I3": -0.46}, "work_function_eV": {"clean": 4.84, "with_it": 4.42}, "d_band_centre_of_the_bonded_atoms_when_clean_eV": -0.21, "largest_move_of_a_slab_atom_Å": 0.09, "wavenumbers_cm-1": "141i 50 66 102 131 202 248 638 1413", "structure_Å": "Al1 0.00 0.00 2.11; H2 -0.54 1.77 1.65; I3 -3.00 -0.16 2.38; Mo(s) -1.54 -1.21 0.05; Mo(s) 1.20 -1.19 0.04; Mo(s) 0.28 1.49 0.01; Mo(s) -4.33 -1.15 0.01; Mo(s) -2.53 1.46 0.03"}}, "run_times": ["a search for a fragment's poses with the learned potential PET-MAD (67 atoms): 109 s on 16 vCPUs (AMD EPYC).", "a search for a step's saddles with the learned potential PET-MAD, 2 runs (67 atoms): 1,115 to 1,236 s each on 16 vCPUs (Intel Xeon).", "rev-vdW-DF2 search for a saddle and its ends in our DFT code, with the learned potential PET-MAD choosing the steps, 5 runs (67 atoms): 170 to 1,520 s each on 16 vCPUs (AMD EPYC, Intel Xeon).", "rev-vdW-DF2 relaxation of a slab in our DFT code (64 atoms): 29 s on 16 vCPUs (AMD EPYC).", "rev-vdW-DF2 single point on a slab in our DFT code, with a search for lower electronic states, 3 runs (64 to 67 atoms): 20 to 281 s each on 16 vCPUs (AMD EPYC).", "r²SCAN+rVV10 single point on a slab in our DFT code, with a search for lower electronic states, 2 runs (64 to 67 atoms): 166 to 218 s each on 16 vCPUs (AMD EPYC, Intel Xeon).", "optB88-vdW single point on a slab in our DFT code, with a search for lower electronic states, 2 runs (64 to 67 atoms): 41 to 77 s each on 16 vCPUs (AMD EPYC, Intel Xeon).", "RPBE single point on a slab in our DFT code, with a search for lower electronic states, 2 runs (64 to 67 atoms): 45 to 65 s each on 16 vCPUs (AMD EPYC, Intel Xeon).", "searches for saddles and their ends with a learned potential, and not DFT (67 atoms): 25 s on one shared H100.", "rev-vdW-DF2 force constants of an adsorbate by finite differences in our DFT code (67 atoms): 276 s on 16 vCPUs (AMD EPYC)."]}